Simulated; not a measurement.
{"formula": "Na4CrO4", "space_group": "P-1", "property": "band gap", "method": {"name": "HSE06, without phonons or spin–orbit coupling", "program": "dft", "known_error": "In our tests on 44 magnetic insulators of 3d metals, HSE06 missed the measured gap, mostly an edge of absorption, by 0.7 eV on average, and was usually too wide."}, "notes": ["The least direct gap is taken within one spin.", "Excitations within a partly filled d shell can absorb light far below this gap.", "Coordinates of k are in the reciprocal axes of the conventional cell.", "The remaining notes are on the crystal's structure and ground state.", "r²SCAN+U can choose the wrong magnetic order, or give one to a crystal that really has none."], "caution": "The crystal's structure or ground state is in some doubt; see the notes after the results.", "values": {"band_gap_eV": 3.18, "gap_type": "indirect", "valence_top_at": "zone-boundary point k = (0.5, 0.5, 0)", "conduction_bottom_at": "Γ", "least_direct_gap_eV": 3.41, "least_direct_gap_at": "Γ", "sizes_of_the_largest_moments_within_atomic_spheres_μB": {"Cr": 1.53}}, "structure": {"cell": {"a": 5.67, "b": 5.671, "c": 8.577, "alpha": 81.13, "beta": 71.39, "gamma": 68.27}, "sites": [["Na", "2i", 0.0203, 0.266, 0.4335], ["Na", "2i", 0.1044, 0.7333, 0.1814], ["Na", "2i", 0.2588, 0.2459, 0.0134], ["Na", "2i", 0.4483, 0.2411, 0.6025], ["Cr", "2i", 0.344, 0.7202, 0.7565], ["O", "2i", 0.1379, 0.5292, 0.8034], ["O", "2i", 0.2047, 0.9727, 0.6229], ["O", "2i", 0.3372, 0.4725, 0.3614], ["O", "2i", 0.3497, 0.8475, 0.9293]], "relaxed_in": "r²SCAN+U (U = 1 eV on Cr)", "starting_structure": "a calculated one from the Materials Project"}, "ground_state": {"method": "r²SCAN+U", "program": "dft", "energy_above_hull_meV_per_atom": 0, "band_gap_eV": 1.8, "magnetic_order": "ferromagnetic", "kind_of_order_is_decided_in_this_method": false}, "notes_on_the_results": {"notes": ["Both edges belong to the majority spin.", "The remaining notes are on the crystal's structure and ground state.", "The magnetic order is undecided, since the lowest states are too close to rank with confidence.", "The gap depends on the order: in r²SCAN+U and on the same k-points, another state, with opposed spins and no net moment, has a gap that is 0.12 eV wider."]}, "run_times": {"this_property": ["HSE06 single point with band energies (18 atoms, 40 k-points, bands at 5 k-points, spin-polarised): 62 s on 16 vCPUs (AMD EPYC)."]}}